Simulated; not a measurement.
{"formula": "NiRhP", "space_group": "P4/nmm", "property": "Bader charges", "method": {"name": "r²SCAN, with Bader's analysis of the density", "program": "our DFT code", "known_error": "In our tests on over 100 crystals, our DFT code's and VASP's mean charges of an element differed by 0.01 e in the median, and by about 0.3 e at most, in perchlorates, where our DFT code's match a calculation with all the electrons."}, "notes": ["A Bader charge is not an oxidation state: in a salt it's usually smaller, and in an alloy it also counts how the atoms share the space.", "Our own script averages the atoms' charges, and gives any maximum of the density on a bond between two like atoms of a non-metal or metalloid to those atoms.", "Electrons between the atoms, as in an electride, count as an atom's unless the density has a maximum there."], "structure": {"origin_choice": 2, "cell": {"a": 3.491, "c": 5.833}, "sites": [["Ni", "2a", 0.75, 0.25, 0], ["Rh", "2c", 0.25, 0.25, 0.3682], ["P", "2c", 0.25, 0.25, 0.753]], "relaxed_in": "r²SCAN", "starting_structure": "a calculated one from the Materials Project"}, "values": {"mean_charges_e": {"Ni": 0.17, "Rh": 0.03, "P": -0.2}, "mean_basin_volumes_Å3": {"Ni": 9.3, "Rh": 14.1, "P": 12.1}}, "ground_state": {"method": "r²SCAN", "program": "our DFT code", "energy_above_hull_meV_per_atom": 0, "magnetic_order": "none"}, "run_times": {"this_property": ["Our DFT code, r²SCAN single point with Bader charges (6 atoms, 1,210 k-points): 16 s on 4 vCPUs (AMD EPYC)."]}}